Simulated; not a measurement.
{"formula": "Ca2Sn3O8", "space_group": "C2/m", "property": "Bader charges", "method": {"name": "r²SCAN, with Bader's analysis of the density", "program": "our DFT code", "known_error": "In our tests on over 100 crystals, our DFT code's and VASP's mean charges of an element differed by 0.01 e in the median, and by about 0.3 e at most, in perchlorates, where our DFT code's match a calculation with all the electrons."}, "notes": ["A Bader charge is not an oxidation state: in a salt it's usually smaller, and in an alloy it also counts how the atoms share the space.", "Our own script averages the atoms' charges, and gives any maximum of the density on a bond between two like atoms of a non-metal or metalloid to those atoms.", "The values leave out spin–orbit coupling.", "The remaining notes are on the crystal's structure and ground state.", "The gap in r²SCAN is typically 20 to 30% too narrow, by our tests."], "values": {"mean_charges_e": {"Ca": 1.64, "Sn": 2.52, "O": -1.35}, "mean_basin_volumes_Å3": {"Ca": 12.8, "Sn": 10.1, "O": 15.5}}, "structure": {"cell": {"a": 11.363, "b": 6.35, "c": 5.335, "beta": 110.64}, "sites": [["Ca", "4i", 0.2803, 0, 0.8452], ["Sn", "2a", 0, 0, 0], ["Sn", "4h", 0, 0.2619, 0.5], ["O", "4i", 0.1013, 0, 0.4138], ["O", "4i", 0.3919, 0, 0.5581], ["O", "8j", 0.1089, 0.2206, 0.8974]], "relaxed_in": "r²SCAN", "starting_structure": "a calculated one from the Materials Project"}, "ground_state": {"method": "r²SCAN", "program": "our DFT code", "energy_above_hull_meV_per_atom": 17, "magnetic_order": "none"}, "run_times": {"this_property": ["Our DFT code, r²SCAN single point with Bader charges (13 atoms, 216 k-points): 14 s on 4 vCPUs (AMD EPYC)."]}}